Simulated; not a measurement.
{"formula": "Sc3Bi2Sb", "space_group": "Immm", "property": "plasma frequency and Fermi velocity", "method": {"name": "r²SCAN+rVV10", "program": "The DFT code and BoltzTraP2 26.3.1", "known_error": "In our tests on 28 metals, its plasma frequencies missed the measured ones by 13% in the median and were mostly too high, most of all in the magnets Fe and FeSn, at 1.7 and 2.6 times the measured."}, "notes": ["BoltzTraP2 interpolated the bands from 578 irreducible k-points. The sums over the Fermi surface are at 300 K, without spin–orbit coupling. The plasma frequency is Drude's, unscreened. All electrons are taken to have one mean free path λ, which isn't calculated. Correlations that make electrons heavier are left out."], "structure": {"cell": {"a": 4.199, "b": 5.943, "c": 12.611}, "sites": [["Sc", "2a", 0, 0, 0], ["Sc", "4i", 0, 0, 0.3375], ["Bi", "4j", 0.5, 0, 0.1679], ["Sb", "2d", 0.5, 0, 0.5]], "relaxed_in": "r²SCAN+rVV10", "starting_structure": "a calculated one from the Alexandria database"}, "values": {"plasma_frequency_eV": 2.6, "rms_fermi_velocity_1e5_m_per_s": 6.7, "resistivity_times_mean_free_path_1e-16_ohm_m2": 49.8, "lowest_plasma_frequency_eV": 2.57, "highest_plasma_frequency_eV": 2.63, "resistivity_times_mean_free_path_along_best_axis_1e-16_ohm_m2": 49.1, "resistivity_times_mean_free_path_along_worst_axis_1e-16_ohm_m2": 51.3}, "ground_state": {"method": "r²SCAN+rVV10", "program": "dft", "energy_above_hull_meV_per_atom": 8, "magnetic_order": "none"}, "notes_on_the_results": {"notes": ["The plasma frequency is 2.63 eV along b, 2.61 along a and 2.57 along c, with a root mean square of 2.60. On their own k-mesh, these sums have 0.15 states per eV and atom at the Fermi level.", "The resistivity times λ is 49.1 × 10⁻¹⁶ Ω m² along a, 49.2 along b and 51.3 along c, with a harmonic mean of 49.8."]}, "run_times": {"this_property": ["r²SCAN+rVV10 single point with band energies (6 atoms, 320 k-points, bands at 93 k-points): 9 s on 4 vCPUs (AMD EPYC).", "r²SCAN+rVV10 single point with band energies, 4 runs (6 atoms, 320 k-points): from 7 s (bands at 221 k-points) to 19 s (bands at 578 k-points) on 16 vCPUs (AMD EPYC), summing to 50 s.", "BoltzTraP2, band interpolation and Boltzmann transport, 3 runs (6 atoms, 5 bands): from 6 s (578 irreducible k-points) to 9 s (93 irreducible k-points) on 4 vCPUs (AMD EPYC), summing to 23 s.", "Together these used 15 vCPU-minutes."]}}